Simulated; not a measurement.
{"formula": "FeRh5Ir6", "space_group": "Immm", "property": "plasma frequency and Fermi velocity", "method": {"name": "r²SCAN", "program": "The DFT code and BoltzTraP2 26.3.1", "known_error": "In our tests on 28 metals, its plasma frequencies missed the measured ones by 13% in the median and were mostly too high, most of all in the magnets Fe and FeSn, at 1.7 and 2.6 times the measured."}, "notes": ["The sums over the Fermi surface are at 300 K, without spin–orbit coupling. The plasma frequency is Drude's, unscreened. All electrons are taken to have one mean free path λ, which isn't calculated. Correlations that make electrons heavier are left out.", "These are the figures of the magnetic order that is given, and can change much with that order.", "The remaining notes are on the crystal's structure and ground state.", "r²SCAN puts the magnetic metals Cr, Fe and Co too low in energy beside many of their compounds, so one that has been made can seem unstable, most of all where that element is among its competing phases.", "r²SCAN can give a metal moments that are too large, or that the real one lacks, and can choose the wrong order."], "caution": "Some of these results are doubtful; see the notes after them.", "values": {"plasma_frequency_eV": 4.11, "rms_fermi_velocity_1e5_m_per_s": 2.89, "resistivity_times_mean_free_path_1e-16_ohm_m2": 9.49, "lowest_plasma_frequency_eV": 3.55, "highest_plasma_frequency_eV": 4.44, "resistivity_times_mean_free_path_along_best_axis_1e-16_ohm_m2": 8.33, "resistivity_times_mean_free_path_along_worst_axis_1e-16_ohm_m2": 11.8}, "structure": {"cell": {"a": 3.816, "b": 7.618, "c": 11.438}, "sites": [["Fe", "2a", 0, 0, 0], ["Rh", "2d", 0.5, 0, 0.5], ["Rh", "4i", 0, 0, 0.3339], ["Rh", "4j", 0.5, 0, 0.1656], ["Ir", "4h", 0, 0.2517, 0.5], ["Ir", "8l", 0, 0.2483, 0.1661]], "relaxed_in": "r²SCAN", "starting_structure": "a calculated one from the Alexandria database"}, "ground_state": {"method": "r²SCAN", "program": "dft", "energy_above_hull_meV_per_atom": 25, "magnetic_order": "antiferromagnetic"}, "notes_on_the_results": {"notes": ["The plasma frequency is 4.44 eV along a, 4.28 along b and 3.55 along c, with a root mean square of 4.11. On their own k-mesh, these sums have 1.07 states per eV and atom at the Fermi level.", "The resistivity times λ is 8.33 × 10⁻¹⁶ Ω m² along a, 9.00 along b and 11.8 along c, with a harmonic mean of 9.49.", "A check of the slopes at some points suggests that the interpolation makes the plasma frequency about 3% too low."]}, "run_times": {"this_property": ["r²SCAN single point with band energies, 95 runs (24 atoms, 270 k-points, spin-polarised): from 52 s (bands at 50 k-points) to 4.6 min (bands at 232 k-points) on 16 vCPUs, summing to 3.2 h.", "BoltzTraP2, band interpolation and Boltzmann transport, 5 runs (24 atoms): from 6 s (40 bands, 50 irreducible k-points) to 28 s (42 bands, 1,890 irreducible k-points) on 4 vCPUs (Intel Xeon), summing to 59 s.", "BoltzTraP2, band interpolation and Boltzmann transport, 2 runs (24 atoms, 42 bands): 4.4 min (5,112 irreducible k-points) and 7.3 min (10,592 irreducible k-points) on 32 vCPUs.", "Together these used 58 vCPU-hours."]}}